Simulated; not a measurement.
{"formula": "MgTaCo2", "space_group": "P4/mmm", "property": "relaxed structure and formation energy", "method": {"name": "r²SCAN", "program": "dft", "known_error": "On magnetic metals in our tests, it missed measured formation enthalpies by 0.08 eV per atom and volumes by 2% on average. Its competing phases and elements may have used any of our builds. Put on one zero, their energies agreed within 0.13 meV per atom in nine of ten, but about one magnetic run in fifty ended in another state."}, "notes": ["A learned potential took the relaxation's first steps, and DFT finished it. No distortion of lower symmetry was looked for, except any that an order of spins or orbitals brings, so the crystal may be unstable against one.", "The values with spin–orbit coupling rest on a further run, with no atom moved and the spins started along c. All the others leave it out.", "The hull is built from a list of measured and predicted phases of these elements, in the same method. Most of those were relaxed by a learned potential and then loosely by DFT, which in a few left the potential's cell as it was.", "In our tests the cohesive energies of 22 transition metals missed by 0.4 eV per atom on average, and a compound carries its elements' errors in proportion.", "The states at the Fermi level are averaged over about 0.1 eV.", "The formation energy is relative to hcp Mg, bcc Ta and ferromagnetic fcc Co (lower in r²SCAN than its usual form).", "r²SCAN puts the magnetic metals Cr, Fe and Co too low in energy beside many of their compounds, so one that has been made can seem unstable, most of all where that element is among its competing phases. In our tests, the formation energies of CoSb, Co₂P, Zr₂Co, HfCo₂, FeGe, FeSi and Cr₃Si lay about 0.1 to 0.2 eV per atom above measured ones, but those of Pt's alloys with Cr or Fe (CrPt₃, FePt, FePt₃ and Fe₃Pt) lay about as far below.", "r²SCAN can give a metal moments that are too large, or that the real one lacks, and can choose the wrong order."], "values": {"formation_energy_eV_per_atom": -0.096, "energy_above_hull_meV_per_atom": 7, "cohesive_energy_eV_per_atom": 4.88, "band_gap_eV": 0.0, "states_at_fermi_level_per_eV_per_atom": 0.42, "unenhanced_sommerfeld_coefficient_mJ_per_K2_per_mol_of_atoms": 0.99, "density_g_per_cm3": 9.21, "volume_Å3_per_atom": 14.56, "magnetic_order": "antiferromagnetic", "kind_of_order_is_decided_in_this_method": true, "net_moment_μB_per_formula_unit": 0.0, "formation_energy_with_spin_orbit_eV_per_atom": -0.102, "band_gap_with_spin_orbit_eV": 0.0, "states_at_fermi_level_with_spin_orbit_per_eV_per_atom": 0.41, "dimensions_of_bonding": 3, "is_polar": false, "nearest_neighbours_Å": {"Ta–Co": 2.56, "Mg–Co": 2.78}, "neighbours": {"Mg": "8 Co at 2.78 Å, 4 Mg at 3.05 Å and 2 Ta at 3.14 Å", "Ta": "8 Co at 2.56 Å, 4 Ta at 3.05 Å and 2 Mg at 3.14 Å", "Co": "4 Ta at 2.56 Å, 4 Mg at 2.78 Å and 5 Co (1 at 2.78 and 4 at 3.05 Å)"}, "lowest_mixture_of_other_formulas": [{"formula": "TaCo", "space_group": "Pm-3m", "share_of_atoms": 0.5, "formation_energy_eV_per_atom": -0.207, "structure_is_from": "the Materials Project"}, {"formula": "Co", "share_of_atoms": 0.25}, {"formula": "Mg", "share_of_atoms": 0.25}], "energy_above_that_mixture_meV_per_atom": 7}, "structure": {"cell": {"a": 3.046, "c": 6.278}, "sites": [["Mg", "1a", 0, 0, 0], ["Ta", "1b", 0, 0, 0.5], ["Co", "2h", 0.5, 0.5, 0.2788]], "relaxed_in": "r²SCAN", "before_relaxation": {"source": "a calculated one from the Alexandria database", "space_group": "P4/mmm", "cell": {"a": 3.056, "c": 6.149}, "sites": [["Mg", "1a", 0, 0, 0], ["Ta", "1b", 0, 0, 0.5], ["Co", "2h", 0.5, 0.5, 0.2743]]}}, "notes_on_the_results": {"notes": ["Another structure of this formula, one built by analogy with a form of TaCo₂Zn, in space group Fm-3m, lies 6 meV per atom above the crystal."]}, "run_times": {"relaxation_and_ground_state": ["The learned potential PET-OMat, first guess at the structure, which DFT may not use (4 atoms): 8 s on 4 vCPUs (AMD EPYC).", "r²SCAN single point, 17 runs: from 6 s (4 atoms, 810 k-points, light settings) to 29 s (8 atoms, 768 k-points, spin-polarised) on 4 vCPUs (AMD EPYC), summing to 3.9 min.", "r²SCAN relaxation (4 atoms, 648 k-points, spin-polarised, 6 steps): 15 s on 4 vCPUs (AMD EPYC).", "r²SCAN relaxation, 5 runs (spin-polarised): from 13 s (8 atoms, 324 k-points, 7 steps) to 16 s (8 atoms, 768 k-points, 5 steps) on 16 vCPUs (AMD EPYC), summing to 71 s.", "r²SCAN single point with band energies (8 atoms, 768 k-points, bands at 198 k-points, spin-polarised): 17 s on 16 vCPUs (AMD EPYC).", "r²SCAN single point with density of states (8 atoms, 200 k-points, 1,600-point k-mesh for the density of states, spin-polarised): 15 s on 16 vCPUs (AMD EPYC).", "r²SCAN+SOC single point with density of states (8 atoms, 200 k-points, 1,600-point k-mesh for the density of states): 23 s on 16 vCPUs (AMD EPYC).", "Together these used 51 vCPU-minutes."]}}